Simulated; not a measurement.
{"formula": "Cs3CaSn2Br9", "space_group": "P-3m1", "property": "orbital make-up of the electronic states", "method": {"name": "r²SCAN+rVV10, with Löwdin's projections of the states", "program": "our DFT code", "known_error": "In our tests on 61 crystals, our DFT code and VASP agreed within 0.05 eV on a centre and 1 point on a share nine times in ten, but another choice of orbitals often changes a share by 10 to 60% of itself, and typically moves a centre by 0.1 eV, or by 0.3 for an early metal's d and 0.7 for a metal's p."}, "notes": ["Our DFT code projects the states on free atoms' orbitals, made orthogonal by Löwdin's method, and our own script averages over energy, so counts and shares are approximate.", "A shell's centre is the mean energy of the middle 80% of its filled states, over all its element's atoms, and its marks are the means around their 10% and 90% points. Its count includes its share of the bonds, so a formally empty shell has one too.", "Energies are from the valence-band top, and states are counted down to −17 eV. A shell may have gaps between its marks, so its centre is a mean and needn't be a level. Weight in a distant band can pull a mark far out, and the centre too.", "The shares of the highest filled and the lowest empty state are means over any states that are degenerate with them. Those within 0.3 eV can differ, since a flatter band nearby can outweigh that state.", "The rest of the states lies in shells that aren't named, such as most elements' outer s, or in no orbital, as between the atoms. Most metals' empty p shells aren't projected on, so their neighbours' counts and shares take in part of that weight.", "The empty d shell of Ca is projected on for the shares, and not for the counts.", "The empty d shell of Cs isn't projected on, so the other atoms' shares take in part of that weight.", "The d shell of Ca is wide enough to take in part of the neighbours' states, so its weight in the filled states can be too high.", "These states are calculated without spin–orbit coupling, which would split Br 4p, Cs 5p and Sn 5p.", "The remaining notes are on the crystal's structure and ground state.", "The gap of a halide in r²SCAN+rVV10 is typically 25 to 35% too narrow, by our tests.", "With spin–orbit coupling a gap in r²SCAN+rVV10 is usually too narrow, so it needn't be nearer the real one than the gap without."], "values": {"filled_shells": {"Cs 5p": {"electrons_per_atom": 6.0, "centre_eV": -8.42, "lower_mark_eV": -8.5, "upper_mark_eV": -8.4}, "Sn 5s": {"electrons_per_atom": 1.9, "centre_eV": -5.39, "lower_mark_eV": -8.7, "upper_mark_eV": -0.5}, "Sn 5p": {"electrons_per_atom": 1.5, "centre_eV": null, "lower_mark_eV": null, "upper_mark_eV": -2.6}, "Br 4p": {"electrons_per_atom": 5.6, "centre_eV": -2.77, "lower_mark_eV": -4.2, "upper_mark_eV": -1.9}}, "shares_within_0.3_eV_of_the_valence_band_top_percent": {"Br 4p": 54, "Sn 5s": 35, "Sn 5p": 5, "Ca 3d": 2, "the rest": 4}, "shares_within_0.3_eV_of_the_conduction_band_bottom_percent": {"Sn 5p": 72, "Br 4p": 8, "Ca 3d": 3, "the rest": 17}, "shares_of_the_highest_filled_state_percent": {"Br 4p": 56, "Sn 5s": 36, "Sn 5p": 5, "the rest": 3}, "shares_of_the_lowest_empty_state_percent": {"Sn 5p": 71, "Br 4p": 4, "Ca 3d": 3, "the rest": 22}}, "structure": {"cell": {"a": 8.133, "c": 9.961}, "sites": [["Cs", "1a", 0, 0, 0], ["Cs", "2d", "1/3", "2/3", 0.3362], ["Ca", "1b", 0, 0, 0.5], ["Sn", "2d", "1/3", "2/3", 0.8321], ["Br", "3e", 0.5, 0, 0], ["Br", "6i", 0.1641, 0.8359, 0.6639]], "relaxed_in": "r²SCAN+rVV10", "starting_structure": "a calculated one from the Alexandria database"}, "ground_state": {"method": "r²SCAN+rVV10", "program": "our DFT code", "energy_above_hull_meV_per_atom": 18, "magnetic_order": "none"}, "notes_on_the_results": {"notes": ["Part of Sn 5p lies far down, among the s bands, which pull its lower mark down to −15.1 eV, and can pull its centre too, which comes out at −5.50 eV, so neither is given as a value.", "The highest energy at which Cs 5p holds most of the states is −8.39 eV, and the next band begins 0.50 eV above that."]}, "run_times": {"this_property": ["Our DFT code, r²SCAN+rVV10 single point with density of states, 2 runs (15 atoms, 48 k-points, 384-point k-mesh for the density of states): 13 to 47 s each on 16 vCPUs.", "Of these, the runs added for the analysis of the shells (methods run: r²SCAN+rVV10) used 13 vCPU-minutes.", "Of these, the runs added for the analysis of the band edges (methods run: r²SCAN+rVV10) used 3.5 vCPU-minutes.", "A calculation may also rest on runs that weren't added for it."]}}